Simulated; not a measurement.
{"formula": "K2Ga2Sb2O7", "space_group": "P-3m1", "property": "Mössbauer parameters", "of": {"nucleus": "121Sb"}, "method": {"name": "r²SCAN", "program": "dft", "known_error": "In our tests its isomer shifts missed 16 measured ones by 0.5 mm/s on average, and its quadrupole couplings missed 83 measured ones of various elements, three of them Sb's, by 10% in the median."}, "notes": ["The parameters are for atoms at rest. Velocities are for the γ ray of 37.13 keV. The coupling is eQVzz, for the ground level's tabulated quadrupole moment Q of −543 mb (Stone, IAEA, INDC(NDS)-0833, 2021).", "The isomer shift is against InSb, from the density at the nucleus by a straight line that is fitted to the measured shifts of 16 sites. In our tests that line put InSb itself at +0.47 mm/s, and not at zero. How well it ranks similar crystals hasn't been tested.", "Spin–orbit coupling is left out, which can move the gradients at and beside Sb. In our tests it moved some heavy elements' by next to nothing, and Bi's in Bi₂Se₃ by over half.", "The remaining notes are on the crystal's structure and ground state.", "The gap in r²SCAN is typically 20 to 30% too narrow, by our tests."], "values": {"sites": {"Sb": {"isomer_shift_mm_per_s": -1.0, "quadrupole_coupling_mm_per_s": 14.97, "Vzz_1e21_V_per_m2": -34.1, "asymmetry": 0, "Vzz_axis": "along c"}}}, "structure": {"cell": {"a": 5.744, "c": 8.241}, "sites": [["K", "2d", "1/3", "2/3", 0.4097], ["Ga", "2c", 0, 0, 0.2169], ["Sb", "2d", "1/3", "2/3", 0.8365], ["O", "1a", 0, 0, 0], ["O", "6i", 0.1725, 0.8275, 0.7011]], "relaxed_in": "r²SCAN", "starting_structure": "a calculated one, made by putting other elements into a structure from the Materials Project or the Crystallography Open Database and relaxing it with the learned potential PET-OMat"}, "ground_state": {"method": "r²SCAN", "program": "dft", "energy_above_hull_meV_per_atom": 0, "magnetic_order": "none"}, "notes_on_the_results": {"notes": ["By Löwdin's projections, Sb's valence shell holds 1.57 s and 2.01 p electrons, of which the p orbital along the axis of Vzz holds 0.92 electrons, and the two across it 0.54 each on average. These counts move charge from anions to cations, so they compare only between sites with like neighbours, and to about 0.03 electron. In our tests such counts followed large changes of a gradient, but not always those of about 10%. In a few test crystals an s electron was worth about −19 mm/s of shift, and a p electron +1."]}, "run_times": {"this_property": ["r²SCAN single point with electric field gradients (13 atoms, 240 k-points): 18 s on 4 vCPUs (Intel Xeon).", "r²SCAN single point (13 atoms, 240 k-points): 27 s on 4 vCPUs (Intel Xeon).", "Together these used 3.0 vCPU-minutes."]}}